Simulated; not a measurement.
{"title": "Co-reactant's ligand exchange, on α-cristobalite SiO₂(101) with 4.9 single silanols per nm²: first TaF₅ monomer binds at O–H and loses F as HF; and in this step H₂O replaces the grafted group's F with OH, releasing HF", "sort": "co-reactant's ligand exchange", "process": "Steps of this sort occur in a co-reactant's half-cycle of atomic layer deposition. These molecules and this surface are one of many combinations that were calculated for comparison, and need not be a working process.", "equation": "O–TaF₄* + H₂O → O–TaF₃(OH)* + HF", "notation": "A star marks what is bound to the surface. The atoms before a grafted atom count the surface's hydrogens that its ligands have taken, and it may be bonded to more.", "surface": "α-cristobalite SiO₂(101) with 4.9 single silanols per nm², carrying the product of O–H* + TaF₅ → O–TaF₄* + HF. Its Ta atom is bonded to one O and one OH of the face's own", "molecules": ["TaF₅, tantalum pentafluoride", "H₂O, water", "HF, hydrogen fluoride"], "series": [{"series": "on α-cristobalite SiO₂(101) with 4.9 single silanols per nm²: first MF₅ binds at O–H and loses F as HF; and in this step H₂O replaces the grafted group's F with OH, releasing HF", "what_changes": "the central atom M", "here": "Ta"}, {"series": "on α-cristobalite SiO₂(101) with 4.9 single silanols per nm²: first TaL₅ binds at O–H and loses L as HL; and in this step H₂O replaces the grafted group's L with OH, releasing HL", "what_changes": "the ligand L", "here": "F"}, {"series": "on α-cristobalite SiO₂(101) with 4.9 single silanols per nm²: first TaF₅ monomer binds at O–H and loses F as HF; and in this step HY replaces the grafted group's F with Y, releasing HF", "what_changes": "the molecule HY", "here": "H₂O"}, {"series": "on α-cristobalite SiO₂(101) with 4.9 single silanols per nm²: first TaF₅ monomer binds at O–H and loses F as HF; and in this step H₂O replaces the grafted group's F with OH, releasing HF, with or without a helper, whose own adsorption counts in energies from the gas", "what_changes": "the helping molecule", "here": "none"}], "method": {"slab": "The slab was cut from the bulk crystal, with two sheets of tetrahedra. Its lowest layers are held at the bulk's places, and their cut bonds are capped with H. Its top was annealed with the learned potential PET-MAD-S 1.6, and r²SCAN+rVV10 then chose among several forms. The cell has r²SCAN+rVV10's own lattice constants. For this record DFT relaxed all but the 40 held atoms of the slab's 116 (TaSi₃₂H₁₅O₆₄F₄), in a periodic cell of 12.86 by 12.86 Å at 99° (1.63 nm²) that is 25 Å high. Any DFT that went into making the slab beforehand, as for its lattice constants, was done in our DFT code, another plane-wave PAW code.", "dft": "Plane-wave PAW DFT in VASP 6.6.1, with a cutoff of 500 eV, the Γ point alone, Gaussian smearing of 0.01 eV and a dipole correction. Each gas is one molecule in a box, at the same cutoff. The PAW datasets are VASP's F_GW_new, H_GW, O_GW_new, Si and Ta_sv_GW, whose projectors are applied in real space on slabs. Structures were converged on r²SCAN+rVV10's own forces, to 0.03 eV/Å unless a doubt says otherwise, by our optimiser, in which a learned potential only chooses the next point. Each energy is then a single point from a fresh start, with its total moment held at a whole number. Where a closed shell on a slab had orbitals that polarise easily, or a narrow gap, a start with opposed moments was tried too, and a triplet if that won, if the gap was narrow or, in r²SCAN+rVV10, if one atom had filled and empty levels close together. A molecule with a small gap was tried at other total moments. Other methods began from r²SCAN+rVV10's moments, and on a slab kept an open shell's total. The lowest state is given, and that search can miss a lower one. The values in HSE06-D3(BJ), rev-vdW-DF2 and RPBE are such single points on r²SCAN+rVV10's structures, and not those methods' own minima or saddles. RPBE has no dispersion term, so can put a state that dispersion binds, as it does a large adsorbed molecule, far too high. Short launches in RPBE start each run, seed its spins, and print the charges of r²SCAN+rVV10's orbitals, which they then hold still. Their energies and forces, of which VASP can warn, aren't used.", "search": "Paths were searched with the potential PET-MAD (PET-MAD-S 1.6, learned from r²SCAN without spin), with D3(BJ) added. From 11 choices of reacting atoms it relaxed 259 poses with the bonds half made, tried to climb from 33 of them to saddles, and drove the bonds from 20 other starts, and found 28 paths, repeats included. The choices were of these sorts: at the grafted Ta, with the molecule's hydrogen going straight to the F; at the grafted Ta, with the molecule's proton passed on by an OH bonded to one Si and one Ta; at the grafted Ta, with the molecule's proton passed on by an OH bonded to one Si. A second learned potential made 176 further searches for saddles and relaxed 200 poses of the adsorbed gas. 7 of the lowest paths were then tried in DFT. The record gives one that runs downhill from the gas if there is one, and otherwise the lowest, preferring those without side reactions. Each saddle has a negative curvature in DFT, and was followed down on both sides. A lower path, or another reaction altogether, may exist. Any barrier between the gas and the path's start wasn't searched for in DFT.", "clusters": "A value “on a cluster” is the slab's in HSE06-D3(BJ), plus the named method's less HSE06-D3(BJ)'s on H7F4O3SiTa, which is cut from each structure around the reacting atoms, with H on its 4 cut bonds. A gas is its own cluster. Those runs are PySCF's, all-electron and scalar-relativistic (X2C), with density fitting and no counterpoise correction. The functionals are in x2c-TZVPPall with added diffuse functions, and the VV10 and rVV10 terms are evaluated on densities that were converged without them. Whatever the cluster leaves out, such as most of a molecule's binding by dispersion, stays the hybrid's. As a test of the cut, the change from r²SCAN+rVV10 to HSE06-D3(BJ) in the barrier differs by 0.03 eV between cluster and slab, or 3% of that value. In six other cases, ωB97M-V's values on a cluster lay a mean 0.07 eV (6%) from its values on the whole slab in our DFT code, mostly binding more, and 0.19 eV (25%) for one adsorption.", "zero_point_terms": "They are harmonic, from the vibrations of 12 atoms at and around the reacting bonds, with all the others held. Each is for r²SCAN+rVV10's own states, and needn't suit a method whose value is between others. DFT's are from central differences of 0.03 Å, which soften the turning of an X–H, so that a free H₂'s or HF's reads up to about 200i cm⁻¹. "}, "known_errors": ["This sort of step missed our check against measurements. Against 4 measured apparent activation energies, of silanes with silica's OH and of water with Al–CH₃, with zero-point terms added, r²SCAN+rVV10 was off by 0.27 eV on average (31% of their mean size), and too low in 2. On the same structures the error was 0.26 eV (30%) in HSE06-D3(BJ), 0.28 eV (33%) in rev-vdW-DF2, 0.48 eV (56%) in RPBE. Of 5 differences over 0.3 eV between those cases, r²SCAN+rVV10 had the right sign in 3, and was off by 0.45 eV (55%) on average. One reference was measured in supercritical CO₂, and one is our slope through two measured rates. No barrier of a metal precursor, or on a nitride, was checked. As a rough test of energies, one molecule's ligand exchanges in r²SCAN+rVV10 released this share of a whole cycle's measured heat, which includes the film's condensation: 72% for Al₂O₃. These checks, and any counts of repeated searches, are from calculations in our DFT code, another code. On our DFT code's structures for 81 cases, VASP's barriers and energies differed from that code's by a mean 0.016 eV in r²SCAN+rVV10 (1.4% of their mean size), by 0.009 eV or less in HSE06-D3(BJ) and RPBE (under 1%), and by 0.031 eV in rev-vdW-DF2 (3%). In the 38 quickest of 64 cases that were repeated whole, r²SCAN+rVV10's values differed by a median 0.013 eV (1%). But three of those searches ended with another path or site, and had values up to fourfold, or 1.5 eV, apart.", "In 97 random steps of this kind, searched with one potential, a second search with twice the tries found a path more than 0.1 eV lower, or one with no barrier, in 16, where barriers averaged 0.9 eV. Three slower ones hadn't ended, and neither search can find a mechanism that wasn't among its routes.", "In our DFT code, a finer k-mesh moved barriers and reaction energies by under 0.01 eV on average (under 1%), and by 0.17 eV at most.", "Energies are electronic ones, extrapolated to no smearing, with no zero-point, thermal or entropy terms and no spin–orbit coupling. They hold for this slab and coverage, and the slab's size wasn't varied for this case."], "reacting_bonds": {"site_and_mechanism": "at the grafted Ta, with the molecule's proton passed on by an OH bonded to one Si and one Ta", "bonds_to_form": ["Ta112–O117", "H118–O104", "H108–F116"], "bonds_to_break": ["O117–H118", "O104–H108"], "bonds_free_to_break_or_stay": ["Ta112–F116"]}, "outcome": "One saddle was found on the path. The path's largest rise is from the adsorbed complex to the products apart.", "values": [{"quantity": "barrier", "definition": "The energy of the saddle less that of the adsorbed complex. The path itself starts 0.17 eV above the latter, and no barrier between those two was calculated.", "eV": {"r²SCAN+rVV10": 0.97, "HSE06-D3(BJ)": 0.94, "rev-vdW-DF2": 0.94, "RPBE": 0.81, "ωB97M-V on a cluster": 0.96}, "agreement": "The slab's 3 methods with dispersion span 0.03 eV, or 3% of r²SCAN+rVV10's value.", "zero_point_term_to_add_eV": {"r²SCAN+rVV10": -0.07}}, {"quantity": "saddle's energy from the gas", "definition": "The energy of the saddle less that of the reactants apart. It's negative where the saddle lies below the gas's level.", "eV": {"r²SCAN+rVV10": -0.04, "HSE06-D3(BJ)": 0.02, "rev-vdW-DF2": 0.0, "RPBE": 0.34, "ωB97M-V on a cluster": 0.08}, "agreement": "The slab's 3 methods with dispersion lie on both sides of zero, and span 0.06 eV. RPBE, without dispersion, has the opposite sign to r²SCAN+rVV10. ωB97M-V on a cluster has the opposite sign to r²SCAN+rVV10.", "zero_point_term_to_add_eV": {"r²SCAN+rVV10": 0.01}}, {"quantity": "reverse barrier", "definition": "The energy of the saddle less that of the path's end.", "eV": {"r²SCAN+rVV10": 0.01, "HSE06-D3(BJ)": 0.03, "rev-vdW-DF2": 0.02, "RPBE": 0.05, "ωB97M-V on a cluster": 0.03}, "agreement": "The slab's 3 methods with dispersion span 0.02 eV.", "zero_point_term_to_add_eV": {"r²SCAN+rVV10": -0.01}}, {"quantity": "largest rise", "definition": "Each method's own largest rise from one state to a later one, between the reactants and the products, among the states that it calculated. In r²SCAN+rVV10 it's from the adsorbed complex to the products apart.", "eV": {"r²SCAN+rVV10": 1.29, "HSE06-D3(BJ)": 1.15, "rev-vdW-DF2": 1.17, "RPBE": 0.89, "ωB97M-V on a cluster": 1.14}, "agreement": "The slab's 3 methods with dispersion span 0.14 eV, or 11% of r²SCAN+rVV10's value.", "zero_point_term_to_add_eV": {"r²SCAN+rVV10": -0.09}}, {"quantity": "adsorption energy", "definition": "The energy of the adsorbed complex less that of the reactants apart. It's negative where the gas binds, before it reacts. Only places near the reacting sites were searched.", "eV": {"r²SCAN+rVV10": -1.01, "HSE06-D3(BJ)": -0.92, "rev-vdW-DF2": -0.94, "RPBE": -0.47, "ωB97M-V on a cluster": -0.88}, "agreement": "The slab's 3 methods with dispersion agree on the sign, and span 0.09 eV, or 9% of r²SCAN+rVV10's value. RPBE, without dispersion, has the same sign as r²SCAN+rVV10.", "zero_point_term_to_add_eV": {"r²SCAN+rVV10": 0.08}}, {"quantity": "reaction energy", "definition": "The energy of the products apart less that of the reactants apart. It's negative where the step releases energy. The surface after was relaxed from this path's end, and may not be in its lowest form.", "eV": {"r²SCAN+rVV10": 0.27, "HSE06-D3(BJ)": 0.23, "rev-vdW-DF2": 0.23, "RPBE": 0.41, "ωB97M-V on a cluster": 0.26}, "agreement": "The slab's 3 methods with dispersion agree on the sign, and span 0.04 eV, or 15% of r²SCAN+rVV10's value. RPBE, without dispersion, has the same sign as r²SCAN+rVV10.", "zero_point_term_to_add_eV": {"r²SCAN+rVV10": -0.01}}, {"quantity": "reaction energy before anything leaves", "definition": "The energy of the path's end less that of the reactants apart.", "eV": {"r²SCAN+rVV10": -0.05, "HSE06-D3(BJ)": -0.01, "rev-vdW-DF2": -0.02, "RPBE": 0.29, "ωB97M-V on a cluster": 0.05}, "agreement": "The slab's 3 methods with dispersion agree on the sign, and span 0.04 eV. RPBE, without dispersion, has the opposite sign to r²SCAN+rVV10. ωB97M-V on a cluster has the opposite sign to r²SCAN+rVV10.", "zero_point_term_to_add_eV": {"r²SCAN+rVV10": 0.02}}, {"quantity": "desorption energy of what leaves", "definition": "The energy of the products apart less that of the path's end. It includes the surface's relaxation afterwards, and no barrier to it was searched for.", "eV": {"r²SCAN+rVV10": 0.33, "HSE06-D3(BJ)": 0.24, "rev-vdW-DF2": 0.25, "RPBE": 0.12, "ωB97M-V on a cluster": 0.21}, "agreement": "The slab's 3 methods with dispersion agree on the sign, and span 0.09 eV, or 27% of r²SCAN+rVV10's value. RPBE, without dispersion, has the same sign as r²SCAN+rVV10.", "zero_point_term_to_add_eV": {"r²SCAN+rVV10": -0.04}}], "rate_constants": {"about": "log₁₀ of rates in s⁻¹ over one saddle at one site, by harmonic transition-state theory. Each takes its method's energies, and r²SCAN+rVV10's quantum vibrations of the atoms that the zero-point terms cover, with those under 50 cm⁻¹ raised to that. The spread is that of the methods with dispersion. It isn't the whole error, since tunnelling, other paths, anharmonic motion and the other atoms' entropy are left out. None is given where a barrier is too low for the theory, or from a molecule that the method binds by under 3kT. They haven't been checked against measurements, and aren't rates of growth or etching.", "tables": [{"of": "From the gas over the saddle. It's for a free site and an ideal gas at 1 Torr, and holds while adsorbed molecules mostly desorb again. None is given where they would mostly fill the site. The products lie above this saddle, so the whole step can be far slower.", "rates": [{"celsius": 200, "log10_per_second": {"r²SCAN+rVV10": 2.4, "HSE06-D3(BJ)": 1.7, "rev-vdW-DF2": 1.8, "RPBE": -1.7, "ωB97M-V on a cluster": 1.1}, "spread_in_decades": 1.3}, {"celsius": 300, "log10_per_second": {"r²SCAN+rVV10": 2.3, "HSE06-D3(BJ)": 1.7, "rev-vdW-DF2": 1.8, "RPBE": -1.1, "ωB97M-V on a cluster": 1.2}, "spread_in_decades": 1.1}, {"celsius": 400, "log10_per_second": {"r²SCAN+rVV10": 2.2, "HSE06-D3(BJ)": 1.7, "rev-vdW-DF2": 1.8, "RPBE": -0.6, "ωB97M-V on a cluster": 1.3}, "spread_in_decades": 0.9}]}, {"of": "From the adsorbed complex over the saddle. The molecule can desorb instead, so this doesn't rank gases by how readily they react. The products lie above this saddle, so the whole step can be far slower.", "rates": [{"celsius": 100, "log10_per_second": {"r²SCAN+rVV10": 0.3, "HSE06-D3(BJ)": 0.6, "rev-vdW-DF2": 0.6, "RPBE": 2.4, "ωB97M-V on a cluster": 0.4}, "spread_in_decades": 0.3}, {"celsius": 200, "log10_per_second": {"r²SCAN+rVV10": 2.8, "HSE06-D3(BJ)": 3.2, "rev-vdW-DF2": 3.1, "RPBE": 4.5, "ωB97M-V on a cluster": 2.9}, "spread_in_decades": 0.4}, {"celsius": 300, "log10_per_second": {"r²SCAN+rVV10": 4.5, "HSE06-D3(BJ)": 4.8, "rev-vdW-DF2": 4.8, "RPBE": 5.9, "ωB97M-V on a cluster": 4.6}, "spread_in_decades": 0.3}, {"celsius": 400, "log10_per_second": {"r²SCAN+rVV10": 5.7, "HSE06-D3(BJ)": 6.0, "rev-vdW-DF2": 5.9, "RPBE": 6.9, "ωB97M-V on a cluster": 5.8}, "spread_in_decades": 0.3}]}]}, "notes": ["A separate search over sites and conformers found no product of this equation alone that lies more than 0.05 eV below this path's.", "HSE06-D3(BJ)'s exact exchange is on VASP's coarser grid (PRECFOCK = Fast). "], "states": {"about": "All of these are r²SCAN+rVV10's, unless a key names another method. An atom's number is its place in the cell, and a bonded neighbour is any atom within about 1.3 times the sum of the covalent radii, which at a saddle can be a mere contact. Energies count from the surface before the step, with any arriving gas far away. An imaginary wavenumber is from DFT's curvature along a direction that the optimiser's model gave, so its size is roughly a lower limit. Stiff vibrations are the harmonic ones above 1300 cm⁻¹, of the atoms around the reacting bonds alone. A slab's gap and edges are those of the whole thin slab at its k-points, surface states and underside included, so they aren't the material's own. Where a molecule has no bound empty level, its LUMO is a state of its box. The dipole is the whole cell's, and is positive where its positive end is on top. Bader's charges are from VASP's smooth valence density, in basins that critic2 found, and in tests lay up to 0.23 e from those of our DFT code (about 6% of Si's, and 10% of H's). ", "in_order": [{"state": "the surface before the step", "is": "a minimum", "lengths_Å": {"H108–F116": 2.26, "O104–H108": 0.97, "Ta112–F116": 1.89}, "stiff_vibrations_per_cm": [3735], "bonded_neighbours_Å": {"O104": "H108 0.97, Si81 1.68, Ta112 2.29", "H108": "O104 0.97", "Ta112": "F113 1.84, F116 1.89, F115 1.90, F114 1.91, O98 1.91, O104 2.29", "F116": "Ta112 1.89"}, "bader_charges_e": {"O104": -1.47, "H108": 0.7, "Ta112": 3.15, "F116": -0.66}, "gap_eV": {"r²SCAN+rVV10": 4.99, "HSE06-D3(BJ)": 6.3}, "band_edges_from_the_vacuum_eV": {"r²SCAN+rVV10": {"highest_filled": -8.42, "lowest_empty": -3.42}, "HSE06-D3(BJ)": {"highest_filled": -9.36, "lowest_empty": -3.06}}, "dipole_e_Å": -0.36}, {"state": "the arriving gas", "is": "a molecule of H₂O", "lengths_Å": {"O117–H118": 0.96}, "stiff_vibrations_per_cm": [1629, 3778, 3882], "bonded_neighbours_Å": {"O117": "H118 0.96, H119 0.96", "H118": "O117 0.96"}, "bader_charges_e": {"O117": -1.25, "H118": 0.62}, "homo_lumo_gap_eV": {"r²SCAN+rVV10": 7.19, "HSE06-D3(BJ)": 7.95}}, {"state": "the adsorbed complex", "is": "a minimum off the path, the lowest that was found with the gas whole, which may lie at another site", "energy_eV": -1.01, "lengths_Å": {"O117–H118": 0.97, "O117–H108": 1.43, "H118–O106": 2.06}, "stiff_vibrations_per_cm": [1479, 1624, 2141, 3588, 3795], "bonded_neighbours_Å": {"O106": "H110 0.97, Si83 1.63", "H108": "O104 1.06", "O117": "H119 0.96, H118 0.97", "H118": "O117 0.97"}, "bader_charges_e": {"O106": -1.49, "H108": 0.69, "O117": -1.28, "H118": 0.68, "sum over the atoms from the gas": 0.07}, "gap_eV": {"r²SCAN+rVV10": 5.26, "HSE06-D3(BJ)": 6.53}, "dipole_e_Å": -0.27}, {"state": "the path's start", "is": "a minimum", "energy_eV": -0.84, "lengths_Å": {"Ta112–O117": 2.18, "H118–O104": 1.61, "H108–F116": 2.04, "O117–H118": 1.0, "O104–H108": 0.97, "Ta112–F116": 1.94}, "other_bonds_since_the_reactants": "O104–Ta112 parted"}, {"state": "the saddle", "is": "a saddle", "energy_eV": -0.04, "lengths_Å": {"Ta112–O117": 1.91, "H118–O104": 0.97, "H108–F116": 1.08, "O117–H118": 2.26, "O104–H108": 1.27, "Ta112–F116": 2.15}, "angles_deg": {"H118–O117–Ta112": 115, "F116–Ta112–O117": 84, "O117–H118–O104": 121, "H108–O104–H118": 104, "O104–H108–F116": 174, "Ta112–F116–H108": 113}, "stiff_vibrations_per_cm": [1452, 1737, 3666, 3746], "bonded_neighbours_Å": {"O104": "H118 0.97, Si81 1.67", "H108": "F116 1.08", "Ta112": "F114 1.85, F113 1.87, F115 1.92, F116 2.15, O117 1.91, O98 1.95", "F116": "H108 1.08, Ta112 2.15", "O117": "H119 0.97, Ta112 1.91", "H118": "O104 0.97"}, "bader_charges_e": {"O104": -1.46, "H108": 0.72, "Ta112": 3.14, "F116": -0.76, "O117": -1.26, "H118": 0.71}, "gap_eV": {"r²SCAN+rVV10": 5.87, "HSE06-D3(BJ)": 7.12}, "dipole_e_Å": -0.67, "other_bonds_since_the_reactants": "O104–Ta112 parted"}, {"state": "the path's end", "is": "a minimum", "energy_eV": -0.05, "lengths_Å": {"Ta112–O117": 1.89, "H118–O104": 0.97, "H108–F116": 1.06, "O117–H118": 2.72, "O104–H108": 1.3, "Ta112–F116": 2.16}, "stiff_vibrations_per_cm": [1395, 1905, 3693, 3767], "bonded_neighbours_Å": {"O104": "H118 0.97, Si81 1.67", "H108": "F116 1.06", "Ta112": "F114 1.85, F113 1.88, F115 1.93, F116 2.16, O117 1.89, O98 1.96", "F116": "H108 1.06, Ta112 2.16", "O117": "H119 0.96, Ta112 1.89", "H118": "O104 0.97"}, "bader_charges_e": {"O104": -1.45, "H108": 0.73, "Ta112": 3.13, "F116": -0.77, "O117": -1.25, "H118": 0.71}, "gap_eV": {"r²SCAN+rVV10": 5.95, "HSE06-D3(BJ)": 7.22}, "dipole_e_Å": -0.66, "other_bonds_since_the_reactants": "O104–Ta112 parted"}, {"state": "the surface after the step", "is": "a minimum", "lengths_Å": {"Ta112–O117": 1.85, "H118–O104": 0.97, "O117–H118": 3.14}, "stiff_vibrations_per_cm": [3390, 3742], "bonded_neighbours_Å": {"O104": "H118 0.97, Si81 1.66, Ta112 2.37", "Ta112": "F114 1.85, F113 1.91, F115 1.94, O117 1.85, O98 1.94, O104 2.37", "O117": "H119 0.98, Ta112 1.85", "H118": "O104 0.97"}, "bader_charges_e": {"O104": -1.45, "Ta112": 3.09, "O117": -1.22, "H118": 0.68}, "gap_eV": {"r²SCAN+rVV10": 5.87, "HSE06-D3(BJ)": 7.13}, "band_edges_from_the_vacuum_eV": {"r²SCAN+rVV10": {"highest_filled": -8.59, "lowest_empty": -2.72}, "HSE06-D3(BJ)": {"highest_filled": -9.51, "lowest_empty": -2.37}}, "dipole_e_Å": -0.48}, {"state": "the leaving gas", "is": "a molecule of HF", "lengths_Å": {"H108–F116": 0.92}, "stiff_vibrations_per_cm": [4050], "bonded_neighbours_Å": {"H108": "F116 0.92", "F116": "H108 0.92"}, "bader_charges_e": {"H108": 0.77, "F116": -0.77}, "homo_lumo_gap_eV": {"r²SCAN+rVV10": 9.72, "HSE06-D3(BJ)": 10.73}}]}, "structures": {"about": "Positions in Å of the reacting groups and the atoms that hold them, with the vacuum along +z. The slab is periodic in its plane, so two bonded atoms may be printed a cell apart. The minima and saddles are r²SCAN+rVV10's.", "the path's start": "Si81 5.14 12.33 12.78; O98 1.20 11.14 13.82; O104 4.97 11.73 14.30; H108 4.58 12.36 14.93; Ta112 1.48 11.01 15.73; F113 2.04 10.88 17.52; F114 0.82 9.26 15.75; F115 -0.07 11.95 16.12; F116 2.65 12.55 15.56; O117 3.33 9.97 15.25; H118 4.04 10.51 14.81; H119 3.42 9.06 14.92", "the saddle": "Si81 5.15 12.27 12.71; O98 1.29 11.16 13.86; O104 4.96 11.64 14.26; H108 4.02 12.15 14.95; Ta112 1.63 11.04 15.78; F113 2.14 11.21 17.58; F114 0.24 9.87 16.10; F115 0.65 12.69 15.88; F116 3.16 12.53 15.47; O117 3.06 9.81 15.44; H118 4.85 10.68 14.37; H119 3.26 9.15 14.77", "the path's end": "Si81 5.13 12.25 12.69; O98 1.30 11.19 13.84; O104 4.95 11.53 14.19; H108 4.01 11.96 14.98; Ta112 1.53 10.99 15.78; F113 1.95 11.10 17.60; F114 -0.01 9.98 16.00; F115 0.70 12.73 15.86; F116 3.21 12.33 15.56; O117 2.80 9.62 15.48; H118 5.04 10.57 14.24; H119 3.18 9.08 14.77"}, "run_times": ["search for the lowest product with the learned potential PET-MAD and D3(BJ), 2 runs (118 to 119 atoms): 338 to 775 s each on 16 vCPUs (AMD EPYC).", "first guesses at the step's saddles with the learned potential PET-MAD and D3(BJ), 2 runs (118 to 119 atoms): 335 to 636 s each on 16 vCPUs (AMD EPYC, Intel Xeon).", "relaxations with a learned potential, and not DFT, 3 runs (116 to 119 atoms): 14 to 49 s each on one shared H100.", "checks of the proposed structures with the learned potential PET-MAD and D3(BJ), 3 runs (118 to 119 atoms): 32 to 384 s each on 8 vCPUs (AMD EPYC, Intel Xeon).", "search for the step's paths with the learned potential PET-MAD and D3(BJ) (119 atoms): 10,525 s on 16 vCPUs (AMD EPYC).", "searches for saddles and their ends with a learned potential, and not DFT, 3 runs (119 atoms): 42 to 208 s each on one shared H100.", "single points of a molecule or a capped cluster in HSE06-D3(BJ), ωB97M-V, r²SCAN+rVV10, in a triple-zeta basis, in PySCF, 7 runs (2 to 16 atoms): 5 to 306 s each on 8 vCPUs (AMD EPYC, Intel Xeon)."]}